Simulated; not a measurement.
{"formula": "Y6Fe23", "space_group": "Fm-3m", "property": "relaxed structure and formation energy", "method": {"name": "r²SCAN", "program": "dft", "known_error": "On magnetic metals in our tests, it missed measured formation enthalpies by 0.08 eV per atom and volumes by 2% on average. Its competing phases and elements may have used one too. Put on one zero, their energies agreed within 0.13 meV per atom in nine of ten, but about one magnetic run in fifty ended in another state."}, "notes": ["A learned potential took the relaxation's first steps, and DFT finished it. No distortion of lower symmetry was looked for, except any that an order of spins or orbitals brings, so the crystal may be unstable against one.", "The hull is built from a list of measured and predicted phases of these elements, in the same method. Most of those were relaxed by a learned potential and then loosely by DFT, which in a few left the potential's cell as it was.", "In our tests the cohesive energies of 22 transition metals missed by 0.4 eV per atom on average, and a compound carries its elements' errors in proportion.", "The states at the Fermi level are averaged over about 0.1 eV.", "A label such as Fe1 counts that element's sites, in the structure's order.", "Our list of phases has no other structure of this formula, so none was compared.", "r²SCAN puts the magnetic metals Cr, Fe and Co too low in energy beside many of their compounds, so one that has been made can seem unstable, most of all where that element is among its competing phases. In our tests, the formation energies of CoSb, Co₂P, Zr₂Co, HfCo₂, FeGe, FeSi and Cr₃Si lay about 0.1 to 0.2 eV per atom above measured ones, but those of Pt's alloys with Cr or Fe (CrPt₃, FePt, FePt₃ and Fe₃Pt) lay about as far below.", "r²SCAN can give a metal moments that are too large, or that the real one lacks, and can choose the wrong order."], "values": {"formation_energy_eV_per_atom": -0.017, "energy_above_hull_meV_per_atom": 0, "cohesive_energy_eV_per_atom": 4.57, "band_gap_eV": 0.0, "states_at_fermi_level_per_eV_per_atom": 0.37, "unenhanced_sommerfeld_coefficient_mJ_per_K2_per_mol_of_atoms": 0.87, "density_g_per_cm3": 6.8, "volume_Å3_per_atom": 15.3, "magnetic_order": "ferromagnetic", "kind_of_order_is_decided_in_this_method": true, "net_moment_μB_per_formula_unit": 54.42, "dimensions_of_bonding": 3, "is_polar": false, "nearest_neighbours_Å": {"Fe–Fe": 2.48, "Y–Fe": 2.92}, "neighbours": {"Y": "12 Fe (4 at 2.92, 4 at 3.05 and 4 at 3.07 Å) and 4 Y at 3.60 Å [1 more Fe at 3.51 Å]", "Fe1": "8 Fe at 2.58 Å [cube]", "Fe2": "8 Fe (4 at 2.48 and 4 at 2.64 Å) and 4 Y at 3.07 Å [icosahedron]", "Fe3": "10 Fe (7 at 2.58 to 2.64 and 3 at 2.98 Å) and 3 Y at 2.92 Å", "Fe4": "9 Fe (3 at 2.48, 3 at 2.52 and 3 at 2.60 Å) and 3 Y at 3.05 Å [icosahedron]"}, "lowest_mixture_of_other_formulas": [{"formula": "Fe", "share_of_atoms": 0.793}, {"formula": "Y", "share_of_atoms": 0.207}], "energy_above_that_mixture_meV_per_atom": -17}, "measured": ["Measured at an unlisted temperature: a = 12.120 Å (Poroshkovaya Metallurgiya 5, 55, 1965; COD 1522280). The relaxed volume is 0.3% smaller. In the measured cell, the relaxed fractional coordinates put every atom within 0.09 Å of its measured place. One Y atom's 4 nearest Y in the measured crystal lie at a mean of 3.48 Å, and in the relaxed one the same atoms lie at a mean of 3.60 Å. Either the calculation or the measurement may be at fault, since published coordinates are often much less sure than the cell.", "The measured Curie temperature is 485 K (quoted by Bocarsly et al., Chemistry of Materials, 2017).", "Measured: saturation moment per atom 1.3 μB.", "Measured: saturation moment per atom 1.49 μB (Th6Mn23 type, bulk magnetization).", "Measured: volume 15.35 Å³/atom (diffraction)."], "structure": {"cell": {"a": 12.107}, "sites": [["Y", "24e", 0.2899, 0, 0], ["Fe", "4a", 0, 0, 0], ["Fe", "24d", 0, 0.25, 0.25], ["Fe", "32f", 0.1229, 0.1229, 0.1229], ["Fe", "32f", 0.3237, 0.3237, 0.3237]], "relaxed_in": "r²SCAN", "before_relaxation": {"source": "a measured one from the Crystallography Open Database", "space_group": "Fm-3m", "cell": {"a": 12.12}, "sites": [["Y", "24e", 0.297, 0, 0], ["Fe", "4a", 0, 0, 0], ["Fe", "24d", 0, 0.25, 0.25], ["Fe", "32f", 0.122, 0.122, 0.122], ["Fe", "32f", 0.322, 0.322, 0.322]]}}, "notes_on_the_results": {"notes": ["The formation energy is relative to hcp Y (ferromagnetic in r²SCAN, unlike the real metal; the moments lower it by about 40 meV per atom) and ferromagnetic bcc Fe.", "The relaxed crystal is itself among the listed phases, one from the Materials Project, and the Materials Project or the COD lists a sample in its space group."]}, "run_times": {"relaxation_and_ground_state": ["The learned potential PET-OMat, first guess at the structure, which DFT may not use (29 atoms): 8 s on 4 vCPUs (AMD EPYC).", "r²SCAN single point, 4 runs (29 atoms, spin-polarised): from 37 s (3×3×3 k-mesh) to 6.7 min (5×5×5 k-mesh, light settings) on 4 vCPUs, summing to 11 min.", "r²SCAN single point (29 atoms, 5×5×5 k-mesh, spin-polarised, light settings): 24 s on 16 vCPUs (AMD EPYC).", "r²SCAN single point (29 atoms, 5×5×5 k-mesh, spin-polarised, light settings): 43 s on one H100 GPU.", "r²SCAN relaxation, 2 runs (29 atoms, 5×5×5 k-mesh, spin-polarised, 5 steps): 79 s to 1.7 min each on 4 vCPUs (Intel Xeon 6975P-C).", "r²SCAN single point, 7 runs (29 atoms): from 18 s (5×5×5 k-mesh, light settings) to 3.1 min (6×6×6 k-mesh, spin-polarised) on 4 vCPUs, summing to 11 min.", "r²SCAN single point, 3 runs (29 atoms, spin-polarised): from 14 s (5×5×5 k-mesh, light settings) to 22 s (6×6×6 k-mesh) on 16 vCPUs (AMD EPYC), summing to 54 s.", "r²SCAN single point (58 atoms, 64 k-points, spin-polarised, light settings): 7 s on one H100 GPU.", "r²SCAN single point, with its SCF unconverged (29 atoms, 5×5×5 k-mesh, spin-polarised, light settings): 5.2 min on 4 vCPUs (Intel Xeon 6975P-C).", "r²SCAN single point with band energies (29 atoms, 6×6×6 k-mesh, bands at 29 k-points, spin-polarised): 3.6 min on 4 vCPUs (Intel Xeon Platinum 8488C).", "Together these used 2.6 vCPU-hours and 50 s of an H100."]}}